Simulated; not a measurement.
{"formula": "Li4CaB10O16(OH)4", "space_group": "Pnc2", "property": "point defect", "of": {"defect": "B vacancy", "site_is_one_of": [["B", "2a", 0, 0, 0.7206], ["B", "2b", 0.5, 0, 0.9676], ["B", "4c", 0.0714, 0.7484, 0.608], ["B", "4c", 0.1821, 0.225, 0.752], ["B", "4c", 0.3165, 0.7231, 0.4516], ["B", "4c", 0.4304, 0.2399, 0.0945]]}, "method": {"name": "r²SCAN supercell at one k-point, searched from several starting structures in PBEsol, corrected for its size, and set against HSE06's band edges", "program": "VASP 6.6.1, with our DFT code for the band edges and the permittivity, and pydefect 0.10.1 for the correction"}, "notes": ["Only the nearest neighbours are listed, so longer bonds may be left out.", "The remaining notes are on the crystal's structure and ground state.", "The gap in r²SCAN is typically 20 to 30% too narrow, by our tests."], "caution": "Some of these results are doubtful; see the notes after them.", "structure": {"cell": {"a": 8.284, "b": 8.793, "c": 9.335}, "sites": [["Li", "4c", 0.1767, 0.057, 0], ["Li", "4c", 0.3246, 0.5464, 0.1907], ["Ca", "2a", 0, 0, 0.372], ["H", "4c", 0.3194, 0.1211, 0.3649], ["H", "4c", 0.3147, 0.6475, 0.7686], ["B", "2a", 0, 0, 0.7206], ["B", "2b", 0.5, 0, 0.9676], ["B", "4c", 0.0714, 0.7484, 0.608], ["B", "4c", 0.1821, 0.225, 0.752], ["B", "4c", 0.3165, 0.7231, 0.4516], ["B", "4c", 0.4304, 0.2399, 0.0945], ["O", "4c", 0.0665, 0.1811, 0.1611], ["O", "4c", 0.0976, 0.5976, 0.1191], ["O", "4c", 0.1016, 0.0932, 0.8077], ["O", "4c", 0.1779, 0.6606, 0.5354], ["O", "4c", 0.2193, 0.1753, 0.3747], ["O", "4c", 0.2441, 0.6685, 0.8481], ["O", "4c", 0.3257, 0.1752, 0.6744], ["O", "4c", 0.3944, 0.0925, 0.0641], ["O", "4c", 0.399, 0.5996, 0.3815], ["O", "4c", 0.4277, 0.6935, 0.051]], "relaxed_in": "r²SCAN", "starting_structure": "a calculated one from the Materials Project"}, "values": {"stable_charges": null, "transition_levels": null, "formation_energy_with_fermi_level_at_valence_band_top_eV": null, "formation_energy_with_fermi_level_in_mid_gap_eV": null}, "ground_state": {"method": "r²SCAN", "program": "our DFT code", "energy_above_hull_meV_per_atom": 2, "magnetic_order": "none"}, "notes_on_the_results": {"notes": ["Charges from +3 to −3 were calculated, in a supercell of 156 atoms whose images lie 12.1 Å apart. There, at one mean-value k-point, away from Γ, VASP relaxed 51 defect structures with PBEsol, and then, with r²SCAN, the best at each charge that the defect held. A relaxation stops, often at its first step in the second functional, once it is predicted to gain under 4 meV more in the first or 8 meV in the second, and that gain is counted. One that runs out of steps may have up to 50 meV left. The size correction (after Kumagai and Oba) uses a static permittivity of 6.5 to 8.6 by axis. Of the six sites that B has, only three were calculated.", "The band edges are HSE06's, by our DFT code, 6.9 eV apart. Aligned by the mean electrostatic potential, HSE06's valence-band top lies 0.86 eV below r²SCAN's, and its conduction-band bottom 0.39 eV above r²SCAN's, whose gap is 5.60 eV with the supercell's settings. Unless it is said below, a deep level stays put while those edges move, so its depth changes by that edge's shift.", "The defect's levels aren't settled, since at a charge of +3, +2, +1, −1 and −2 a run didn't finish or didn't settle.", "The study goes on without counting those runs of the defect, so none of the numbers below is settled. As the Fermi level rises through the gap, the defect's charge goes from +2 to +1, then −1, then −2, then −3. (+2/+1) lies 0.95 eV above the valence-band top and 5.90 eV below the conduction-band bottom. (+1/−1) lies 2.49 eV above the valence-band top and 4.36 eV below the conduction-band bottom. It takes more than one electron at once (negative U), and there the charge 0 lies 0.11 eV higher. (−1/−2) lies 3.26 eV above the valence-band top and 3.60 eV below the conduction-band bottom. (−2/−3) lies 3.53 eV above the valence-band top and 3.33 eV below the conduction-band bottom.", "At a charge of −3, one H atom nearby moves 2.4 Å, into the empty site, and then has 1 O at 1.00 Å. At a charge of −2, with one unpaired electron and 85% of the atoms' spin on two O, one H atom nearby moves 2.3 Å, into the empty site, and then has 1 O at 0.98 Å. At a charge of −1, one O atom nearby moves 1.0 Å, and then has 1 O at 1.51 Å, 1 B at 1.52 Å and 1 H at 1.79 Å, while 2 other O atoms move 0.5 Å. At a charge of +1, one O atom nearby moves 1.7 Å, into the empty site, and then has 2 O at 1.43 to 1.49 Å, while one other O atom moves 1.0 Å towards the site. At a charge of +2, with one unpaired electron and 91% of the atoms' spin on two O, one O atom nearby moves 1.3 Å, into the empty site, and then has 2 O at 1.27 to 1.49 Å, while one other O atom moves 0.8 Å towards the site.", "Formation energy, not settled: 3.37 eV with the Fermi level in mid-gap (1.04 eV at the valence-band top and −6.81 eV at the conduction-band bottom), under the conditions of growth that favour the defect most, with a chemical potential, counted from the element at 0 K, of −4.89 eV for B, in equilibrium with O₂ gas at 1000 K and 1 bar, solid CaB₃O₅(OH) from the Materials Project and solid Ca₂B₈O₁₃(OH)₂ from the Materials Project. Under the conditions that favour it least, it costs 1.12 eV more. Where the energy is below zero, the defect would form until it had moved the Fermi level. These energies put the crystal 2 meV per atom above its competing phases of other formulas, which is within the functional's error, so it is taken as level with them, which narrows the chemical potentials' range or fixes them.", "At a charge of −3 the defect can capture a hole from the valence-band top, which frees 3.53 eV. Its luminescence isn't settled, since its levels aren't, so these numbers are only for information. The atoms then move, by 2.9 amu^½ Å in mass-weighted distance, and give 1.18 eV to phonons, so the emission peaks at 2.35 eV. Of that relaxation, 0.51 eV is the correction for the cell's size, mostly for the ions' polarisation beyond it. The motion and its forces are only those within the cell. By the forces that set off that motion, the phonons' mean energy is 95 meV, and so the Huang–Rhys factor is 12. That makes the band 0.79 eV wide at half its height in the cold, and 0.81 eV at 300 K. The two states' parabolas cross 1.2 eV up, which is the classical barrier to capture without light. Any error in HSE06's gap passes into these energies.", "At a charge of +3, +2, +1, −1 and −2 at least one starting structure didn't settle, or rearranged the whole cell, and is left out. It didn't settle on every site, so a lower one may have been missed. At a charge of −1 or above, the vacancy's holes can bond the anions around it in many ways. So further starting structures brought those anions together, or moved one towards the empty site. The most promising new structures, if any, were also relaxed in r²SCAN, and count where it finds them clearly lower. A still lower one isn't ruled out."], "on_the_method": {"known_error": "This sort of defect wasn't checked systematically, but donors' levels deeper than 0.1 eV were 0.4 eV from measured ones on average, and anion vacancies' 0.6 eV; formation energies were 0.5 eV off for Schottky and Frenkel pairs, nearly all in halides, and a like calculation of neutral oxygen vacancies was 0.8 eV off."}}, "run_times": {"this_property": ["Our DFT code, r²SCAN single point (78 atoms, 3×3×3 k-mesh): 28 s on 16 vCPUs (Intel Xeon).", "Our DFT code, HSE06 single point (78 atoms, 8 k-points): 5.0 min on 16 vCPUs (Intel Xeon).", "Our DFT code, r²SCAN single point with band energies (78 atoms, 36 k-points, bands at 4 k-points): 17 s on 16 vCPUs (AMD EPYC).", "Our DFT code, r²SCAN DFPT Γ-point phonons, permittivity and Born charges with their ground state (78 atoms, 3×3×3 k-mesh, further k-points of its own for the field's response): 13 min on 16 vCPUs (Intel Xeon).", "pydefect, finite-size charge corrections, 42 runs: 2 to 4 s each on 4 vCPUs, summing to 1.7 min.", "Its runs, timed or not, include those on the perfect crystal, and any on an element, but not those behind its hull of competing phases."]}}